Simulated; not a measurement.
{"formula": "LuHg", "space_group": "Pm-3m", "property": "relaxed structure and formation energy", "method": {"name": "r²SCAN", "program": "our DFT code", "known_error": "On alloys and other crystals with few anions or none in our tests, it missed measured formation enthalpies by 0.05 eV per atom and volumes by 1.5% on average. Its competing phases and elements may have used one too. Put on one zero, their energies agreed within 0.13 meV per atom in nine of ten, but about one magnetic run in fifty ended in another state."}, "notes": ["A learned potential took the relaxation's first steps, and DFT finished it. No distortion of lower symmetry was looked for, except any that an order of spins or orbitals brings, so the crystal may be unstable against one.", "The values with spin–orbit coupling rest on a further run, with no atom moved. All the others leave it out. In our tests on six compounds, our DFT code and VASP differed by 0.01 eV per atom on average in the coupling's effect on the formation energy.", "The hull is built from a list of measured and predicted phases of these elements, in the same method. Most of those were relaxed by a learned potential and then loosely by DFT, which in a few left the potential's cell as it was.", "The states at the Fermi level are averaged over about 0.1 eV.", "Our list of phases has no other structure of this formula, so none was compared."], "values": {"formation_energy_eV_per_atom": -0.515, "energy_above_hull_meV_per_atom": 0, "cohesive_energy_eV_per_atom": 2.91, "band_gap_eV": 0.0, "states_at_fermi_level_per_eV_per_atom": 0.52, "unenhanced_sommerfeld_coefficient_mJ_per_K2_per_mol_of_atoms": 1.23, "density_g_per_cm3": 13.17, "volume_Å3_per_atom": 23.68, "magnetic_order": "none", "formation_energy_with_spin_orbit_eV_per_atom": -0.585, "band_gap_with_spin_orbit_eV": 0.0, "states_at_fermi_level_with_spin_orbit_per_eV_per_atom": 0.51, "dimensions_of_bonding": 3, "is_polar": false, "nearest_neighbours_Å": {"Lu–Hg": 3.13}, "neighbours": {"Lu": "8 Hg at 3.13 Å and 6 Lu at 3.62 Å", "Hg": "8 Lu at 3.13 Å [cube]"}, "shortest_distances_of_other_pairs_Å": {"Hg–Hg": 3.62}, "lowest_mixture_of_other_formulas": [{"formula": "Lu3Hg2", "space_group": "P4_2/mnm", "share_of_atoms": 0.556, "formation_energy_eV_per_atom": -0.426, "structure_is_from": "OQMD"}, {"formula": "Lu3Hg5", "space_group": "Pbam", "share_of_atoms": 0.444, "formation_energy_eV_per_atom": -0.418, "structure_is_by_analogy": true}], "energy_above_that_mixture_meV_per_atom": -93}, "measured": ["Measured at an unlisted temperature: a = 3.607 Å (Philips Journal of Research 39, 275, 1984; COD 1523433). The relaxed volume is 0.9% larger.", "Measured: volume 23.46 Å³/atom (diffraction)."], "structure": {"cell": {"a": 3.618}, "sites": [["Lu", "1a", 0, 0, 0], ["Hg", "1b", 0.5, 0.5, 0.5]], "relaxed_in": "r²SCAN", "before_relaxation": {"source": "a measured one from the Crystallography Open Database", "space_group": "Pm-3m", "cell": {"a": 3.607}, "sites": [["Lu", "1a", 0, 0, 0], ["Hg", "1b", 0.5, 0.5, 0.5]]}}, "notes_on_the_results": {"notes": ["The formation energy is relative to hcp Lu (ferromagnetic in r²SCAN, unlike the real metal; the moments lower it by about 25 meV per atom) and solid Hg.", "The relaxed crystal is itself among the listed phases, one from the Materials Project, and the Materials Project or the COD lists a sample in its space group.", "No lower state came from starting with parallel or opposed spins."]}, "run_times": {"relaxation_and_ground_state": ["Our DFT code, r²SCAN single point, 8 runs: from 5 s (2 atoms, 256 k-points, spin-polarised) to 10 s (4 atoms, 512 k-points, spin-polarised, light settings) on 4 vCPUs (AMD EPYC), summing to 56 s.", "Our DFT code, r²SCAN relaxation, 2 runs (2 atoms, 4 steps): 7 s (2,048 k-points) and 13 s (4,394 k-points) on 4 vCPUs (AMD EPYC).", "Our DFT code, r²SCAN single point with band energies (2 atoms, 11×11×11 k-mesh, bands at 176 k-points): 8 s on 4 vCPUs (AMD EPYC).", "Our DFT code, r²SCAN single point with density of states (2 atoms, 2,916 k-points): 7 s on 4 vCPUs (AMD EPYC).", "Our DFT code, r²SCAN+SOC single point with density of states (2 atoms, 2,916 k-points): 14 s on 4 vCPUs (AMD EPYC).", "Together these used 7.0 vCPU-minutes."]}}